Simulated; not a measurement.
{"formula": "CsK2SbS4", "space_group": "I-42m", "property": "electric field gradients and quadrupole couplings", "method": {"name": "r²SCAN+rVV10", "program": "dft", "known_error": "In our tests on 74 crystals, 83 quadrupole couplings of various elements lay typically 10% from the measured ones, and within 25% four times in five, though small ones can be far off."}, "notes": ["The gradients are for atoms at rest. Vzz is the tensor's principal value of largest size. A coupling is the size of eQVzz/h, for the isotope's tabulated quadrupole moment Q (Stone, IAEA, INDC(NDS)-0833, 2021).", "Spin–orbit coupling is left out, which can move the gradients at and beside Sb. In our tests it moved some heavy elements' by next to nothing, and Bi's in Bi₂Se₃ by over half.", "The remaining notes are on the crystal's structure and ground state.", "The gap in r²SCAN+rVV10 is typically 20 to 30% too narrow, by our tests."], "values": {"sites": {"Cs": {"Vzz_1e21_V_per_m2": -6.94, "asymmetry": 0.0, "isotope": "133Cs", "quadrupole_coupling_size_MHz": 0.575, "highest_NQR_line_MHz": 0.123}, "K": {"Vzz_1e21_V_per_m2": 3.43, "asymmetry": 0.0, "isotope": "39K", "quadrupole_coupling_size_MHz": 5.0, "highest_NQR_line_MHz": 2.5}, "Sb": {"Vzz_1e21_V_per_m2": 1.81, "asymmetry": 0.0, "Vzz_axis": "along c", "isotope": "121Sb", "quadrupole_coupling_size_MHz": 23.8, "highest_NQR_line_MHz": 7.13}, "S": {"Vzz_1e21_V_per_m2": 19.4, "asymmetry": 0.1, "isotope": "33S", "quadrupole_coupling_size_MHz": 32.5, "highest_NQR_line_MHz": 16.3}}}, "structure": {"cell": {"a": 7.937, "c": 8.725}, "sites": [["Cs", "2a", 0, 0, 0], ["K", "4d", 0, 0.5, 0.25], ["Sb", "2b", 0, 0, 0.5], ["S", "8i", 0.1747, 0.1747, 0.3534]], "relaxed_in": "r²SCAN+rVV10", "starting_structure": "a calculated one from the Alexandria database"}, "ground_state": {"method": "r²SCAN+rVV10", "program": "dft", "energy_above_hull_meV_per_atom": 55, "magnetic_order": "none"}, "notes_on_the_results": {"notes": ["By Löwdin's projections, Sb's p orbital along the axis of Vzz holds 0.82 electrons, and the two across it 0.82 each on average. These counts move charge from anions to cations, so they compare only between sites with like neighbours, and to about 0.03 electron. In our tests an imbalance of under 0.2 electron followed the gradient poorly."]}, "run_times": {"this_property": ["r²SCAN+rVV10 single point with electric field gradients (8 atoms, 192 k-points): 25 s on 4 vCPUs (Intel Xeon).", "r²SCAN+rVV10 single point (8 atoms, 192 k-points): 32 s on 4 vCPUs (Intel Xeon).", "Together these used 3.8 vCPU-minutes."]}}